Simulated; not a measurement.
{"formula": "LiFeSe4O10", "space_group": "Pnc2", "property": "relaxed structure and formation energy", "method": {"name": "r²SCAN+U (U = 2.5 eV on Fe)", "program": "dft", "known_error": "On oxides and halides with a U in our tests, it missed measured formation enthalpies by 0.03 eV per atom and volumes by 1% on average. Its competing phases and elements may have used any of our builds. Put on one zero, their energies agreed within 0.13 meV per atom in nine of ten, but about one magnetic run in fifty ended in another state."}, "notes": ["A learned potential took the relaxation's first steps, and DFT finished it. No distortion of lower symmetry was looked for, except any that an order of spins or orbitals brings, so the crystal may be unstable against one.", "The hull is built from a list of measured and predicted phases of these elements, in the same method. Most of those were relaxed by a learned potential and then loosely by DFT, which in a few left the potential's cell as it was.", "The energies of the metals with a U, and of O₂, F₂ and Cl₂, each have a shift that is fitted to measured formation enthalpies.", "A label such as Se1 counts that element's sites, in the structure's order.", "The formation energy is relative to bcc Li, Fe's fitted energy, trigonal Se and O₂'s fitted energy.", "Our list of phases has no other structure of this formula, so none was compared.", "Its gap is called direct or indirect in the zone of the magnetic cell, which is twice as large as the crystal's primitive cell and folds its bands.", "In our tests on oxides, the gap in r²SCAN with a U missed measured ones by 0.5 eV on average, and was about as often too wide as too narrow.", "r²SCAN+U can choose the wrong magnetic order, or give one to a crystal that really has none."], "structure": {"cell": {"a": 5.992, "b": 6.807, "c": 10.336}, "sites": [["Li", "2a", 0, 0, 0], ["Fe", "2b", 0.5, 0, 0.1233], ["Se", "4c", 0.2213, 0.1305, 0.7233], ["Se", "4c", 0.2767, 0.6354, 0.913], ["O", "2a", 0, 0, 0.633], ["O", "2b", 0.5, 0, 0.4944], ["O", "4c", 0.0875, 0.2017, 0.8546], ["O", "4c", 0.2213, 0.1638, 0.1287], ["O", "4c", 0.3134, 0.6506, 0.4923], ["O", "4c", 0.398, 0.6844, 0.7691]], "relaxed_in": "r²SCAN+U (U = 2.5 eV on Fe)", "before_relaxation": {"source": "a calculated one from the Materials Project", "space_group": "Pnc2", "cell": {"a": 6.096, "b": 6.927, "c": 10.496}, "sites": [["Li", "2a", 0, 0, 0], ["Fe", "2b", 0.5, 0, 0.124], ["Se", "4c", 0.218, 0.134, 0.7221], ["Se", "4c", 0.2795, 0.6387, 0.912], ["O", "2a", 0, 0, 0.6297], ["O", "2b", 0.5, 0, 0.4937], ["O", "4c", 0.0823, 0.205, 0.853], ["O", "4c", 0.2212, 0.1611, 0.1269], ["O", "4c", 0.3164, 0.6482, 0.4914], ["O", "4c", 0.402, 0.6864, 0.7678]]}}, "values": {"formation_energy_eV_per_atom": -1.164, "energy_above_hull_meV_per_atom": 3, "band_gap_eV": 2.09, "gap_is_direct": true, "least_direct_gap_eV": 2.09, "density_g_per_cm3": 4.24, "volume_Å3_per_atom": 13.17, "magnetic_order": "antiferromagnetic", "kind_of_order_is_decided_in_this_method": true, "net_moment_μB_per_formula_unit": 0.0, "dimensions_of_bonding": 3, "is_polar": true, "nearest_neighbours_Å": {"Se–O": 1.65, "Fe–O": 2.01, "Li–O": 2.1}, "neighbours": {"Li": "6 O (2 at 2.10, 2 at 2.14 and 2 at 2.18 Å)", "Fe": "6 O (2 at 2.01, 2 at 2.03 and 2 at 2.05 Å) [FeO₆ octahedron, angles 81 to 101°]", "Se1 and Se2": "3 O at 1.65 to 1.85 Å [SeO₃ trigonal pyramid]", "O1 and O2": "2 Se at 1.83 to 1.85 Å (119 to 125° apart)", "O3": "1 Se at 1.65 Å and 1 Li at 2.10 Å", "O4 and O5": "1 Se at 1.69 to 1.71 Å, 1 Fe at 2.01 to 2.03 Å and 1 Li at 2.14 to 2.18 Å", "O6": "1 Se at 1.69 Å and 1 Fe at 2.05 Å (Se–O–Fe 131°)"}, "shortest_distances_of_other_pairs_Å": {"Li–Fe": 3.26}, "lowest_mixture_of_other_formulas": [{"formula": "LiFe(SeO3)2", "space_group": "I-42d", "share_of_atoms": 0.625, "formation_energy_eV_per_atom": -1.385, "structure_is_from": "the Materials Project"}, {"formula": "SeO2", "space_group": "P4_2/mbc", "share_of_atoms": 0.375, "formation_energy_eV_per_atom": -0.803, "structure_is_from": "the Materials Project"}], "energy_above_that_mixture_meV_per_atom": 3}, "notes_on_the_results": {"notes": ["Through its 6 O, Li shares edges with 2 Fe, and corners with 6 Se. Through its 6 O, Fe shares edges with 2 Li, and corners with 6 Se. Through its 3 O, Se1 shares corners with 2 Li, 1 Fe and 1 Se (Se–O–Se 119°). Through its 3 O, Se2 shares corners with 1 Li, 2 Fe and 1 Se (Se–O–Se 125°).", "The relaxed crystal is itself among the listed phases, one from the Materials Project, and the Materials Project or the COD lists a sample in its space group.", "Occupations of the d shells' natural orbitals, out of 1 for each spin, with U = 2.5 eV on Fe: Fe, majority 1.00, 0.99 × 4 and minority 0.25, 0.22, 0.10, 0.09, 0.08."]}, "run_times": {"relaxation_and_ground_state": ["The learned potential PET-OMat, first guess at the structure, which DFT may not use (32 atoms): 10 s on 4 vCPUs (AMD EPYC).", "r²SCAN+U single point, 5 runs (32 atoms, 24 k-points): from 18 s (light settings) to 53 s (spin-polarised) on 4 vCPUs (AMD EPYC), summing to 3.2 min.", "r²SCAN+U single point, 11 runs (spin-polarised): from 15 s (32 atoms, 24 k-points, light settings) to 56 s (64 atoms, 48 k-points) on 16 vCPUs (AMD EPYC), summing to 4.8 min.", "r²SCAN+U relaxation (32 atoms, 24 k-points, spin-polarised, 7 steps): 32 s on 16 vCPUs (AMD EPYC).", "r²SCAN+U single point with band energies, 2 runs (64 atoms, 48 k-points, spin-polarised): 51 s (bands at 4 k-points) and 2.4 min (bands at 47 k-points) on 16 vCPUs (AMD EPYC).", "Together these used 2.5 vCPU-hours."]}}